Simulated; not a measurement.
{"formula": "Sr3Rh8B6", "space_group": "Fmmm", "property": "Seebeck coefficient against doping and temperature", "of": {"carriers": "holes"}, "method": {"name": "Boltzmann equation at a constant relaxation time, on HSE06's bands with spin–orbit coupling, as our own script fitted them to its levels and r²SCAN's", "program": "The DFT code and BoltzTraP2 26.3.1", "known_error": "In our tests on five undoped semimetals at 300 K, it had the wrong sign in two, and missed the measured coefficients by 8 to 79 μV/K, while it gave another, Fe₂VAl, a false gap of about 1 eV. In later tests with the DFT code on ScAs and WSi₂, whose bands overlap by over 1 eV, it had the right signs, and missed their small coefficients by up to 7 μV/K. Our only test on a doped crystal whose bands overlap by over 0.1 eV in r²SCAN was Cu₃SbSe₄, which is really a semiconductor, and there it missed measured coefficients by up to 370 μV/K."}, "notes": ["Each mass is that of one parabolic band with as many holes and the same conductivity or Seebeck coefficient. Those are of the holes alone, and count the undoped crystal's own among them.", "The values without an axis are for grains of all orientations side by side.", "While one sign of carrier conducts, the coefficient depends on how the relaxation time changes with energy, and not on its length. The second set of values has scattering in proportion to the density of states, which in doped crystals missed measurements by more, nearly always falling short, and sometimes had the wrong sign. Among undoped semimetals it had the measured sign in CoSi, NbP, NbAs, TaAs and ScAs, but on r²SCAN's bands not in Fe₂VAl.", "Doping only moves the Fermi level in the static crystal's bands, which is crude at 10²¹ per cm³. Phonon drag and polarons are left out, and whether the crystal can be so doped or so heated isn't calculated."], "caution": "Some of these results are doubtful; see the notes after them.", "values": {"net_doping_per_cm3": [1e+18, 1e+19, 1e+20, 1e+21], "seebeck_coefficient_microvolt_per_K": {"300 K": [4, 4, 4, 0], "600 K": [5, 5, 4, 0], "900 K": [5, 5, 4, -1]}, "seebeck_coefficient_with_scattering_by_density_of_states_microvolt_per_K": {"300 K": [-13, -13, -13, -13], "600 K": [-17, -17, -18, -25], "900 K": [-20, -20, -20, -28]}, "seebeck_coefficient_by_axis_microvolt_per_K": {"a": {"300 K": [2, 2, 2, 1], "600 K": [2, 2, 2, 0], "900 K": [1, 1, 1, -1]}, "b": {"300 K": [4, 4, 3, -2], "600 K": [2, 2, 1, -5], "900 K": [-1, -2, -2, -8]}, "c": {"300 K": [8, 8, 7, 1], "600 K": [13, 13, 12, 5], "900 K": [17, 17, 16, 9]}}, "conductivity_over_relaxation_time_1e18_per_ohm_m_s": {"300 K": [230, 230, 230, 240], "600 K": [230, 230, 230, 230], "900 K": [220, 220, 220, 220]}, "conductivity_over_relaxation_time_by_axis_1e18_per_ohm_m_s": {"a": {"300 K": [250, 250, 250, 260], "600 K": [250, 250, 250, 250], "900 K": [250, 250, 250, 250]}, "b": {"300 K": [230, 230, 230, 240], "600 K": [230, 230, 230, 230], "900 K": [220, 220, 220, 220]}, "c": {"300 K": [210, 210, 210, 220], "600 K": [200, 200, 200, 210], "900 K": [190, 190, 190, 200]}}, "undoped_seebeck_coefficient_microvolt_per_K": {"300 K": 4, "600 K": 5, "900 K": 5}, "undoped_seebeck_coefficient_with_scattering_by_density_of_states_microvolt_per_K": {"300 K": -13, "600 K": -17, "900 K": -20}, "undoped_seebeck_coefficient_by_axis_microvolt_per_K": {"a": {"300 K": 2, "600 K": 2, "900 K": 1}, "b": {"300 K": 4, "600 K": 2, "900 K": -1}, "c": {"300 K": 8, "600 K": 13, "900 K": 17}}, "undoped_conductivity_over_relaxation_time_1e18_per_ohm_m_s": {"300 K": 230, "600 K": 230, "900 K": 220}, "undoped_conductivity_over_relaxation_time_by_axis_1e18_per_ohm_m_s": {"a": {"300 K": 250, "600 K": 250, "900 K": 250}, "b": {"300 K": 230, "600 K": 230, "900 K": 220}, "c": {"300 K": 210, "600 K": 200, "900 K": 190}}, "undoped_carriers_of_each_sign_per_cm3": {"300 K": 1.6e+21, "600 K": 1.6e+21, "900 K": 1.8e+21}, "fermi_level_below_the_valence_band_top_eV": {"300 K": [0.5, 0.5, 0.5, 0.56], "600 K": [0.49, 0.49, 0.5, 0.56], "900 K": [0.48, 0.48, 0.49, 0.55]}, "conductivity_mass_in_electron_masses": {"300 K": [0.35, 0.35, 0.35, 0.42], "600 K": [0.38, 0.38, 0.38, 0.45], "900 K": [0.42, 0.42, 0.43, 0.5]}, "seebeck_mass_in_electron_masses": {"300 K": [1.0, 1.0, 1.0, 0.79], "600 K": [0.87, 0.87, 0.87, 0.77], "900 K": [0.81, 0.81, 0.81, 0.74]}, "highest_power_factor_over_relaxation_time_1e10_W_per_m_K2_s": {"300 K": 0.44, "600 K": 0.54, "900 K": 0.48}, "doping_at_that_power_factor_per_cm3": {"300 K": 1e+17, "600 K": 1e+17, "900 K": 1e+17}, "seebeck_coefficient_at_that_power_factor_microvolt_per_K": {"300 K": 4, "600 K": 5, "900 K": 5}, "overlap_of_these_bands_eV": 0.93}, "structure": {"cell": {"a": 5.578, "b": 9.961, "c": 17.099}, "sites": [["Sr", "4a", 0, 0, 0], ["Sr", "8i", 0, 0, 0.1833], ["Rh", "8f", 0.25, 0.25, 0.25], ["Rh", "8i", 0, 0, 0.4132], ["Rh", "16j", 0.25, 0.25, 0.0842], ["B", "8h", 0, 0.3358, 0], ["B", "16m", 0, 0.1655, 0.331]], "relaxed_in": "r²SCAN", "starting_structure": "a measured one from the Crystallography Open Database"}, "ground_state": {"method": "r²SCAN", "program": "dft", "energy_above_hull_meV_per_atom": 0, "magnetic_order": "none"}, "notes_on_the_results": {"notes": ["Those differ slightly, which adds to the error of any difference between the runs, and can by itself fail a check.", "The bands are r²SCAN's, corrected by a fit to HSE06's own levels at 60 k-points. Near the edges the fit misses a point that is left out of it by about 29 meV, on average.", "The bands have an overlap of 0.93 eV, against an overlap of 0.76 eV in r²SCAN with spin–orbit coupling. A narrow gap or an overlap can change much with the method, and these results with it. HSE06 was made self-consistent on a thin k-mesh, which can widen a narrow gap by about 0.05 eV.", "Within 0.3 eV of their top, the valence bands have maxima at the zone-boundary point k = (0, 1, 0) (one valley), at Γ (one valley, 0.02 eV lower) and at a point near k = (0, 1, 0.79) (2 valleys, 0.07 eV lower). Here k is in the reciprocal axes of the conventional cell. Near the valence band's top the fit misses one of HSE06's own levels by 36 meV, so a valley there may be only the fit's, and the holes' masses and coefficients may be well off. Valleys with a barrier of under 15 meV between them count as one.", "BoltzTraP2 interpolated the bands from 767 k-points that symmetry leaves distinct, and misses further points in and around the overlap by about 8 meV.", "If the real crystal has a gap, even HSE06 may leave it too narrow or closed, since the structure was relaxed without one, which can move the bonds that set it.", "The undoped crystal's own electrons and holes change the coefficient by 10 μV/K or more up to 10²¹ per cm³ at 300 K, up to 10²¹ at 600 K and up to 10²¹ at 900 K, and the second set's often at heavier doping and lower temperature too. Those values, of which some even have their sign reversed, hang on the overlap, and on giving electrons and holes the same relaxation time.", "The undoped values hang on the overlap, and the coefficient above all on the assumption that electrons and holes have the same relaxation time. At 300, 600 and 900 K the two sets disagree even in its sign, so the bands alone don't settle it.", "The highest power factor is sought among the dopings of 10¹⁷ to 10²¹ per cm³ that give the coefficient the carriers' own sign, and leave the Fermi level within 0.5 eV of the overlap. At 300, 600 and 900 K it is still rising at one of those limits. At 300, 600 and 900 K its coefficient is under 100 μV/K in size, so the carriers' own conduction of heat would leave a poor thermoelectric."]}, "run_times": {"this_property": ["r²SCAN+SOC single point with band energies, 17 runs (17 atoms, 240 k-points): from 30 s (bands at 6 k-points) to 69 s (bands at 65 k-points) on 16 vCPUs, summing to 16 min.", "Gaussian-process model of a hybrid's correction to the bands, 5 runs: 2 to 3 s each on 4 vCPUs, summing to 11 s.", "HSE06+SOC single point with band energies, 2 runs (17 atoms, 15 k-points, bands at 9 k-points, light settings): 9.9 to 11 min each on 16 vCPUs (AMD EPYC).", "HSE06+SOC single point with band energies, 3 runs (17 atoms, 15 k-points, bands at 12 k-points, light settings): 60 s to 1.9 min each on 16 vCPUs (AMD EPYC), summing to 4.6 min.", "BoltzTraP2, band interpolation and Boltzmann transport (17 atoms, 20 bands, 767 irreducible k-points): 32 s on 4 vCPUs (AMD EPYC).", "BoltzTraP2, band interpolation and search for valleys (17 atoms, 20 bands, 767 irreducible k-points): 23 s on 4 vCPUs (AMD EPYC).", "Together these used 11 vCPU-hours."]}}